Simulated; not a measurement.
{"material": "amorphous Fe₆₈B₁₆Nb₁₆", "nominal_atomic_percent": {"B": 16.0, "Fe": 68.0, "Nb": 16.0}, "how_its_cells_were_made": "The learned potential PET-OMat-S 1.0 cooled 4 melts of about 100 atoms (starting temperature 2900 to 3400 K) at 80 to 92 K/ps, with its pressure corrected to DFT's, to 45% of their starting temperature, and then to 300 K in a few ps. VASP, in r²SCAN at one k-point, with collinear spin from a ferromagnetic start, then relaxed each glass's atoms and volume at 0 K. So fast a quench leaves more disorder than a real glass has, and the composition may really crystallise or unmix.", "cell": "Number 1 of 4. One cell's values scatter about the glass's.", "atoms_in_the_cell": {"B": 16, "Fe": 68, "Nb": 16}, "structure": {"method": "A learned potential's quench, relaxed in r²SCAN by VASP.", "cubic_cell_side_angstrom": 10.607, "positions_angstrom": {"B": [[8.06, 10.6, 6.66], [7.87, 6.72, 0.31], [4.5, 9.21, 8.78], [5.47, 6.71, 6.16], [2.72, 2.17, 1.5], [5.84, 9.71, 7.71], [9.39, 8.98, 1.82], [0.18, 4.53, 5.94], [5.83, 6.44, 2.41], [0.07, 9.42, 0.69], [2.18, 7.84, 7.31], [9.25, 7.41, 7.32], [6.88, 7.87, 10.04], [9.08, 4.96, 3.43], [1.7, 6.31, 8.14], [5.34, 10.02, 1.2]], "Fe": [[2.1, 10.28, 3.66], [1.78, 0.15, 1.28], [4.43, 0.75, 8.13], [1.54, 1.53, 7.54], [5.3, 4.71, 3.13], [5.59, 2.66, 6.87], [2.09, 8.59, 0.17], [9.62, 0.75, 0.22], [7.83, 1.33, 3.71], [2.54, 7.93, 4.43], [8.77, 4.86, 10.4], [5.33, 1.36, 0.09], [5.61, 2.22, 4.44], [3.19, 4.97, 9.42], [9.95, 3.01, 4.1], [5.81, 7.58, 8.2], [0.07, 8.86, 4.2], [5.19, 3.21, 9.21], [2.86, 5.6, 3.99], [9.33, 8.91, 6.07], [10.22, 5.09, 1.67], [6.21, 9.82, 9.83], [3.78, 8.99, 2.26], [4.17, 4.17, 5.43], [8.34, 9.46, 3.68], [9.27, 7.11, 3.33], [5.99, 0.42, 6.09], [1.85, 3.59, 5.21], [0.72, 4.18, 10.1], [7.71, 5.45, 1.92], [4.38, 3.53, 0.85], [3.67, 3.09, 3.28], [3.41, 1.51, 5.48], [4.15, 8.61, 6.73], [3.33, 6.2, 6.54], [8.84, 4.85, 5.55], [9.38, 0.56, 5.25], [0.85, 0.09, 9.65], [6.4, 4.59, 5.65], [0.95, 1.34, 5.28], [2.54, 9.8, 8.33], [9.75, 7.27, 0.6], [0.43, 5.36, 3.93], [4.84, 8.14, 0.08], [7.52, 3.73, 3.8], [7.9, 9.0, 8.02], [8.85, 2.94, 1.81], [9.9, 0.27, 7.75], [7.54, 6.49, 6.74], [1.66, 1.97, 3.2], [3.31, 7.41, 9.03], [1.28, 6.34, 10.36], [7.86, 2.26, 6.02], [4.21, 9.91, 4.73], [7.21, 3.03, 10.58], [7.14, 6.38, 4.18], [0.51, 2.43, 1.05], [6.01, 10.36, 3.29], [8.23, 6.83, 8.99], [3.43, 3.13, 7.49], [4.81, 7.27, 4.16], [8.72, 9.27, 10.21], [4.07, 0.84, 2.41], [5.15, 5.19, 7.72], [3.69, 10.3, 10.48], [10.1, 2.8, 6.65], [1.45, 4.19, 7.7], [6.23, 2.62, 2.13]], "Nb": [[9.86, 2.51, 9.16], [0.58, 6.82, 6.0], [1.07, 7.64, 2.28], [7.52, 0.44, 1.3], [6.94, 8.26, 1.78], [3.66, 6.47, 1.38], [0.26, 8.25, 8.75], [2.01, 4.41, 1.72], [7.52, 4.12, 8.1], [10.24, 0.46, 2.73], [5.91, 5.61, 10.53], [1.41, 9.7, 6.17], [10.04, 5.42, 8.14], [6.69, 8.72, 5.51], [2.6, 2.25, 9.83], [7.22, 1.14, 8.59]]}}, "density": {"method": "The volume that VASP's r²SCAN gave after the learned potential's quench.", "known_error": "Against 31 measured amorphous metals it was 3% high on average, and its root-mean-square error in a change was 9%.", "g_per_cm3": 7.59}}